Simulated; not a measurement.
{"formula": "LaCuOS", "space_group": "P4/nmm", "property": "the gap in a hybrid whose share of exact exchange follows the crystal's screening", "method": {"name": "a dielectric-dependent hybrid, starting from the crystal as relaxed in r²SCAN", "program": "dft", "run_in": "DD-r²SCANH with spin–orbit coupling", "in_general": "DD-r²SCANH is r²SCAN with a share 1/ε∞ of exact exchange at every range. Elements beyond Ni bring spin–orbit coupling, except beside some lanthanides. Zero-point motion, narrowing wide gaps by up to 1 eV, is omitted. Allowing for both, over 39 solids (Riemelmoser et al., 2026, Nat. Commun. 17, 8323) its mean error was 0.1 eV for gaps under 4.5 eV and 0.4 above. HSE06 rivals it only below 2 eV. The DFT code gives the permittivity and the levels, and our own scripts find the band edges among them.", "caveats": ["This hybrid has no fitted number, but its authors chose r²SCAN as its base by agreement with measured band gaps, and this crystal may have been among those compared."]}, "notes": ["The DFT code calculated the crystal as relaxed in r²SCAN, with no atom moved, in the dielectric-dependent hybrid DD-r²SCANH, which here is r²SCAN with 15.0% exact exchange at every range."], "structure": {"origin_choice": 2, "cell": {"a": 3.98, "c": 8.536}, "sites": [["La", "2c", 0.25, 0.25, 0.3515], ["Cu", "2a", 0.75, 0.25, 0], ["O", "2b", 0.75, 0.25, 0.5], ["S", "2c", 0.25, 0.25, 0.8419]], "relaxed_in": "r²SCAN", "starting_structure": "a measured one from the Crystallography Open Database"}, "values": {"band_gap_by_DD-r²SCANH_in_eV": 3.08, "excess_of_the_least_direct_gap_over_the_band_gap_by_DD-r²SCANH_in_eV": 0, "electronic_permittivity_by_r²SCAN": 6.65}, "notes_on_the_results": {"notes": ["That share is the inverse of the electronic permittivity, which by perturbation theory in r²SCAN is 6.65, the mean of the principal values 5.98, 6.99 and 6.99.", "Band gap in DD-r²SCANH, with spin–orbit coupling: 3.08 eV, direct, at Γ. Without the coupling the band gap is the same."]}, "run_times": {"this_calculation": ["r²SCAN DFPT permittivity and Born charges with their ground state (8 atoms, 100 k-points, further k-points of its own for the field's response): 58 s on 4 vCPUs (Intel Xeon).", "r²SCAN-based global hybrid single point (8 atoms, 64 k-points): 15 s on 16 vCPUs (AMD EPYC).", "r²SCAN+SOC single point with band energies (8 atoms, 75 k-points, with a search for the band edges over many further k-points): 9 s on 16 vCPUs (Intel Xeon).", "r²SCAN-based global hybrid+SOC single point (8 atoms, 64 k-points): 96 s on 16 vCPUs (AMD EPYC).", "Together these used 36 vCPU-minutes."]}}